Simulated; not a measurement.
{"formula": "MgTeO4", "space_group": "P2/c", "property": "point defect", "of": {"defect": "C on O's site", "site": ["O", "4g", 0.2818, 0.395, 0.0665]}, "method": {"name": "HSE06 supercell at one k-point, with the atoms held where r²SCAN left them after a search in PBEsol, and corrected for its size", "program": "VASP 6.6.1, with our DFT code for the band gap and the permittivities, and pydefect 0.10.1 for the correction"}, "notes": ["The remaining notes are on the crystal's structure and ground state.", "The gap in r²SCAN is typically 20 to 30% too narrow, by our tests."], "caution": "Some of these results are doubtful; see the notes after them.", "structure": {"cell": {"a": 4.689, "b": 5.599, "c": 5.038, "beta": 93.11}, "sites": [["Mg", "2e", 0, 0.1525, 0.25], ["Te", "2f", 0.5, 0.6662, 0.25], ["O", "4g", 0.24, 0.1229, 0.5949], ["O", "4g", 0.2818, 0.395, 0.0665]], "relaxed_in": "r²SCAN", "starting_structure": "a calculated one from the Materials Project"}, "values": {"host_band_gap_eV": 3.62, "stable_charges": [2, 1, 0, -2], "transition_levels": [{"charges": "+2/+1", "above_valence_band_eV": 0.08, "below_conduction_band_eV": 3.53}, {"charges": "+1/0", "above_valence_band_eV": 2.17, "below_conduction_band_eV": 1.45}, {"charges": "0/-2", "above_valence_band_eV": 3.28, "below_conduction_band_eV": 0.33}]}, "ground_state": {"method": "r²SCAN", "program": "our DFT code", "energy_above_hull_meV_per_atom": 0, "magnetic_order": "none"}, "notes_on_the_results": {"notes": ["Charges from +2 to −2 were calculated, in a supercell of 96 atoms whose images lie 10.9 Å apart. There, at one mean-value k-point, away from Γ, VASP relaxed 17 defect structures with PBEsol, and then, with r²SCAN, the best at each charge that the defect held. A relaxation stops, often at its first step in the second functional, once it is predicted to gain under 4 meV more in the first or 8 meV in the second, and that gain is counted. One that runs out of steps may have up to 50 meV left. The size correction (after Kumagai and Oba) uses a static permittivity of 8.5 to 11.0 by axis. Of two sites it is on the one that is lowest at a charge of −2, by 1.75 eV in PBEsol. Its other charges were started only there, and on another site its levels may differ.", "VASP then ran HSE06 on five of the defect's structures and on the perfect cell, with the atoms held. Those are the states that were stable in r²SCAN or might become so, and the hybrid hasn't tested any other charge. The valence-band top is the perfect cell's highest level, moved by r²SCAN's step from its k-point to the true top, and the gap of 3.6 eV is HSE06's by our DFT code. These values leave out spin–orbit coupling, which hardly changes the ground state's gap.", "As the Fermi level rises through the gap, the defect's charge goes from +2 to +1, then 0, then −2. (+2/+1) lies 0.08 eV above the valence-band top and 3.53 eV below the conduction-band bottom. (+1/0) lies 2.17 eV above the valence-band top and 1.45 eV below the conduction-band bottom. (0/−2) lies 3.28 eV above the valence-band top and 0.33 eV below the conduction-band bottom. It takes more than one electron at once (negative U), and there the charge −1 lies 0.20 eV higher.", "Counting from the valence-band top, the study from r²SCAN's energies, in the same gap, has (+2/+1) at 0.44 eV; (+1/0) at 2.33 eV; (0/−2) at 3.42 eV.", "At a charge of −2, it has 2 O at 1.24 Å and 1 Te at 2.15 Å, where O had 2 Te at 1.97 to 2.03 Å and 1 Mg at 2.14 Å (of which 1 Mg is now 4.35 Å away and 1 Te is now 2.77 Å away), and lies 2.3 Å off the site, and one Te atom has moved 1.0 Å away from the defect's site. At a charge of 0, it has 2 O at 1.23 Å and 1 Te at 2.14 Å, where O had 2 Te at 1.97 to 2.03 Å and 1 Mg at 2.14 Å (of which 1 Mg is now 4.35 Å away and 1 Te is now 2.78 Å away), and lies 2.3 Å off the site, and one Te atom has moved 1.0 Å away from the defect's site. At a charge of +1, with one unpaired electron and 76% of the atoms' spin on one Te and three O, it has 2 O at 1.24 Å and 1 Te at 2.12 Å, where O had 2 Te at 1.97 to 2.03 Å and 1 Mg at 2.14 Å (of which 1 Mg is now 4.27 Å away and 1 Te is now 2.82 Å away), and lies 2.2 Å off the site, and one Te atom has moved 1.0 Å away from the defect's site. At a charge of +2, it has 1 O at 1.17 Å and 1 Te at 2.14 Å, where O had 2 Te at 1.97 to 2.03 Å and 1 Mg at 2.14 Å (of which 1 Mg is now 4.20 Å away and 1 Te is now 2.20 Å away), and lies 1.9 Å off the site.", "At a charge of +2, HSE06 leaves a force of 0.9 eV/Å, net of any in the perfect cell, on an atom, so that state might gain up to some tenths of an eV by relaxing.", "That near the valence-band top, and at so high a charge, (+2/+1) may not lie in the gap at all, given the error of the correction for the cell's size.", "At a charge of −2, 0 and +1 it has moved so far that it is really an interstitial beside a vacancy. Only the nearest neighbours are listed, so longer bonds may be left out.", "In the study in r²SCAN, the last hole at a charge of +2 is bound hardly more deeply, if at all, than one that traps itself in the perfect crystal, which gains 0.70 eV with its self-interaction avoided. So it may belong or pass to the host, and that charge may not be stable. HSE06 often makes so wide a gap too narrow, by a few tenths of an eV or, in the widest, by over 2 eV, so levels may lie further from one edge or both than is given, and one just inside the true gap may be missed."], "on_the_method": {"known_error": "Only two deep acceptors' levels were checked, which were 0.06 and 0.13 eV deeper than measured."}}, "run_times": {"this_property": ["Our DFT code, r²SCAN single point (12 atoms, 72 k-points): 8 s on 4 vCPUs (Intel Xeon Platinum 8488C).", "Our DFT code, HSE06 single point with band energies (12 atoms, 72 k-points, bands at 1 k-point): 50 s on 16 vCPUs (Intel Xeon).", "Our DFT code, r²SCAN single point with band energies (12 atoms, 160 k-points, bands at 4 k-points): 12 s on 4 vCPUs (Intel Xeon).", "Our DFT code, r²SCAN DFPT Γ-point phonons, permittivity and Born charges with their ground state (12 atoms, 108 k-points, further k-points of its own for the field's response): 76 s on 4 vCPUs (AMD EPYC).", "pydefect, finite-size charge corrections, 22 runs: 2 to 3 s each on 4 vCPUs, summing to 47 s.", "Its runs, timed or not, include those on the perfect crystal, and the semilocal search for the defect's structures."]}}